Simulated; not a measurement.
{"formula": "Au8In3Ga2", "space_group": "C2/m", "property": "plasma frequency and Fermi velocity", "method": {"name": "r²SCAN", "program": "The DFT code and BoltzTraP2 26.3.1", "known_error": "In our tests on 28 metals, its plasma frequencies missed the measured ones by 13% in the median and were mostly too high, most of all in the magnets Fe and FeSn, at 1.7 and 2.6 times the measured."}, "notes": ["BoltzTraP2 interpolated the bands from 1791 irreducible k-points. The sums over the Fermi surface are at 300 K, without spin–orbit coupling. The plasma frequency is Drude's, unscreened. All electrons are taken to have one mean free path λ, which isn't calculated. Correlations that make electrons heavier are left out."], "structure": {"cell": {"a": 10.74, "b": 8.766, "c": 5.624, "beta": 101.24}, "sites": [["Au", "4i", 0.1906, 0, 0.5791], ["Au", "4i", 0.464, 0, 0.7318], ["Au", "8j", 0.1809, 0.2291, 0.1908], ["In", "2a", 0, 0, 0], ["In", "4h", 0, 0.2241, 0.5], ["Ga", "4i", 0.3024, 0, 0.0537]], "relaxed_in": "r²SCAN", "starting_structure": "a calculated one from the Alexandria database"}, "values": {"plasma_frequency_eV": 5.61, "rms_fermi_velocity_1e5_m_per_s": 8.88, "resistivity_times_mean_free_path_1e-16_ohm_m2": 15.1, "lowest_plasma_frequency_eV": 4.91, "highest_plasma_frequency_eV": 6.13, "resistivity_times_mean_free_path_along_best_axis_1e-16_ohm_m2": 12.8, "resistivity_times_mean_free_path_along_worst_axis_1e-16_ohm_m2": 18.5}, "ground_state": {"method": "r²SCAN", "program": "dft", "energy_above_hull_meV_per_atom": 54, "magnetic_order": "none"}, "notes_on_the_results": {"notes": ["The plasma frequency is 6.13 eV at 6° from the normal to the bc plane, 5.72 along b and 4.91 at 6° from c, with a root mean square of 5.61. On their own k-mesh, these sums have 0.31 states per eV and atom at the Fermi level.", "The resistivity times λ is 12.8 × 10⁻¹⁶ Ω m² at 4° from a, 15.1 along b and 18.5 at 4° from the normal to the ab plane, with a harmonic mean of 15.1."]}, "run_times": {"this_property": ["r²SCAN single point with band energies, 9 runs (13 atoms, 180 k-points): from 22 s (bands at 97 k-points) to 72 s (bands at 597 k-points) on 16 vCPUs (Intel Xeon), summing to 6.8 min.", "BoltzTraP2, band interpolation and Boltzmann transport, 4 runs (13 atoms, 6 bands): from 8 s (97 irreducible k-points) to 21 s (1,791 irreducible k-points) on 4 vCPUs (AMD EPYC), summing to 49 s.", "Together these used 1.9 vCPU-hours."]}}